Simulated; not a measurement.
{"formula": "TbBi2O4Br", "space_group": "P4/mmm", "property": "point defect", "of": {"defect": "Zr on Tb's site"}, "method": {"name": "r²SCAN supercell at one k-point, searched from several starting structures in PBEsol, corrected for its size, and set against HSE06's band edges", "program": "VASP 6.6.1, with our DFT code for the band edges and the permittivity, and pydefect 0.10.1 for the correction"}, "notes": ["Charges from +1 to −1 were calculated, in a supercell of 64 atoms whose images lie 11.0 Å apart. There, at one mean-value k-point, away from Γ, VASP relaxed nine defect structures with PBEsol, and then, with r²SCAN, the best at each charge that the defect held. A relaxation stops, often at its first step in the second functional, once it is predicted to gain under 4 meV more in the first or 8 meV in the second, and that gain is counted. One that runs out of steps may have up to 50 meV left. The size correction (after Kumagai and Oba) uses a static permittivity of 16 to 28 by axis.", "The competing phases have Tb only as trivalent, so a real phase with another valence could raise the defect's least cost.", "Only the nearest neighbours are listed, so longer bonds may be left out.", "The remaining notes are on the crystal's structure and ground state.", "Tb is calculated as trivalent, with its 4f electrons held in the core, so their moment and levels are left out. Its PAW file is pslibrary's, regenerated with an added f projector that was set by agreement with VASP.", "Tb's filled 4f level can really lie above the anions' bands, and narrow the gap greatly.", "The gap in r²SCAN is typically 20 to 30% too narrow, by our tests.", "With spin–orbit coupling a gap in r²SCAN is usually too narrow, so it needn't be nearer the real one than the gap without.", "The ground state's values with spin–orbit coupling are our DFT code's without it, plus the changes that VASP finds in r²SCAN, since our DFT code can't add it with our PAW files that hold 4f electrons in the core."], "caution": "Some of these results are doubtful; see the notes after them.", "values": {"host_band_gap_eV": 2.27, "stable_charges": [1, 0], "transition_levels": [{"charges": "+1/0", "above_valence_band_eV": 2.27, "below_conduction_band_eV": 0.01, "kind": "shallow donor"}], "formation_energy_with_fermi_level_at_valence_band_top_eV": {"+1": -1.77, "0": 0.5}, "formation_energy_with_fermi_level_in_mid_gap_eV": -0.64, "growth_for_these_energies": {"favours_the_defect": "most", "chemical_potentials_from_elements_at_0_K_eV": {"Zr": -6.68, "Tb": -6.91}, "in_equilibrium_with": ["elemental Bi", "solid Bi₄O₅Br₂ from the Materials Project", "solid ZrO₂ from the Materials Project", "solid BiOBr from the Materials Project"]}}, "structure": {"cell": {"a": 3.886, "c": 9.265}, "sites": [["Tb", "1a", 0, 0, 0], ["Bi", "2h", 0.5, 0.5, 0.2683], ["O", "4i", 0, 0.5, 0.1497], ["Br", "1b", 0, 0, 0.5]], "relaxed_in": "r²SCAN", "starting_structure": "a measured one from the Crystallography Open Database"}, "ground_state": {"method": "r²SCAN", "program": "our DFT code", "energy_above_hull_meV_per_atom": 0, "magnetic_order_without_4f_moments": "none"}, "notes_on_the_results": {"notes": ["Aligned by the mean electrostatic potential, HSE06's valence-band top lies 0.41 eV below r²SCAN's, and its conduction-band bottom 0.13 eV above r²SCAN's, whose gap is 1.74 eV with the supercell's settings. These values leave out spin–orbit coupling, which narrows the ground state's gap by 0.18 eV. The 4f electrons of Tb are held in the core, so any band edge, level or trapping that they would bring is left out. Unless it is said below, a deep level stays put while those edges move, so its depth changes by that edge's shift.", "The level (+1/0) is shallow: no deeper state of its electron was found by a search that began in PBEsol, and a hydrogen-like model with a calculated band mass of 0.27 free-electron masses binds it by under 0.01 eV.", "At a charge of +1, it has 8 O at 2.26 Å, where Tb had 8 O at 2.39 Å.", "Where Zr has a partly filled d or f shell, its levels are less sure, since r²SCAN misplaces such a shell. At a charge of −1 the extra electrons spread widely from each of the search's usual starting structures that settled in PBEsol, whose conduction band lies too low. So three distorted starting structures were relaxed again at a k-point where that band lies 1.08 eV higher. None gave a settled structure with those electrons localised in the gap. A DX centre isn't ruled out.", "Br₂ and O₂ are taken as no richer than at 1000 K and 1 bar, and all else is at 0 K. With the Fermi level less than 1.77 eV above the valence-band top its energy is below zero, so it would form until it had pushed the Fermi level back.", "The remaining notes are on the crystal's structure and ground state.", "The ground state's band edges weren't searched for again with spin–orbit coupling, so its gap with that may be too wide."], "on_the_method": {"known_error": "Twenty donors' levels were 0.15 eV from measured ones on average, but the seven deeper than 0.1 eV were 0.4 off and the worst 1.4; formation energies were 0.5 eV off for Schottky and Frenkel pairs, nearly all in halides, and a like calculation of neutral oxygen vacancies was 0.8 eV off."}}, "run_times": {"this_property": ["Our DFT code, r²SCAN single point, 2 runs (8 atoms): 11 s (72 k-points) and 13 s (256 k-points) on 4 vCPUs (Intel Xeon).", "Our DFT code, HSE06 single point with band energies (8 atoms, 72 k-points, bands at 2 k-points): 33 s on 16 vCPUs (Intel Xeon).", "Our DFT code, r²SCAN single point with band energies (8 atoms, 128 k-points, bands at 4 k-points): 14 s on 4 vCPUs (Intel Xeon).", "Our DFT code, r²SCAN DFPT Γ-point phonons, permittivity and Born charges with their ground state (8 atoms, 100 k-points, 400-point k-mesh for the field's response in a reduced basis, 1,176-point k-mesh for the sum of the electric susceptibility): 80 s on 16 vCPUs (AMD EPYC).", "pydefect, finite-size charge corrections, 8 runs: 1 to 4 s each on 4 vCPUs (AMD EPYC), summing to 18 s.", "Its runs, timed or not, include those on the perfect crystal, and any on an element, but not those behind its hull of competing phases."]}}